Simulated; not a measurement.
{"formula": "Mg3Pd2Sn2", "space_group": "C2/m", "property": "Bader charges", "method": {"name": "r²SCAN, with Bader's analysis of the density", "program": "our DFT code", "known_error": "In our tests on over 100 crystals, our DFT code's and VASP's mean charges of an element differed by 0.01 e in the median, and by about 0.3 e at most, in perchlorates, where our DFT code's match a calculation with all the electrons."}, "notes": ["Sites are numbered by element in the order of the structure's list, and are given only where an element's atoms differ by 0.05 e or more.", "A Bader charge is not an oxidation state: in a salt it's usually smaller, and in an alloy it also counts how the atoms share the space.", "Our own script averages the atoms' charges, and gives any maximum of the density on a bond between two like atoms of a non-metal or metalloid to those atoms.", "Electrons between the atoms, as in an electride, count as an atom's unless the density has a maximum there.", "The values leave out spin–orbit coupling."], "values": {"mean_charges_e": {"Mg": 1.54, "Pd": -1.84, "Sn": -0.46}, "charges_of_unlike_sites_e": {"Mg1": 1.59, "Mg2": 1.51}, "mean_basin_volumes_Å3": {"Mg": 6.8, "Pd": 29.8, "Sn": 28.2}}, "structure": {"cell": {"a": 8.444, "b": 4.46, "c": 7.932, "beta": 113.97}, "sites": [["Mg", "2a", 0, 0, 0], ["Mg", "4i", 0.1269, 0, 0.4066], ["Pd", "4i", 0.2965, 0, 0.7802], ["Sn", "4i", 0.3799, 0, 0.2007]], "relaxed_in": "r²SCAN", "starting_structure": "a calculated one from the Alexandria database"}, "ground_state": {"method": "r²SCAN", "program": "our DFT code", "energy_above_hull_meV_per_atom": 59, "magnetic_order": "none"}, "run_times": {"this_property": ["Our DFT code, r²SCAN single point with Bader charges (7 atoms, 726 k-points): 12 s on 16 vCPUs (AMD EPYC)."]}}